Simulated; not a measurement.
{"formula": "K4PdPtAs2", "space_group": "C2/m", "property": "relaxed structure and formation energy", "method": {"name": "r²SCAN+rVV10", "program": "dft"}, "notes": ["A learned potential took the relaxation's first steps, and DFT finished it. No distortion of lower symmetry was looked for, except any that an order of spins or orbitals brings, so the crystal may be unstable against one.", "The values with spin–orbit coupling rest on a further run, with no atom moved and the spins started along c. All the others leave it out.", "The hull is built from a list of measured and predicted phases of these elements, in the same method. Most of those were relaxed by a learned potential and then loosely by DFT, which in a few left the potential's cell as it was.", "In our tests the cohesive energies of 22 transition metals missed by 0.4 eV per atom on average, and a compound carries its elements' errors in proportion.", "The states at the Fermi level are averaged over about 0.1 eV.", "The formation energy is relative to bcc K, fcc Pd (ferromagnetic in r²SCAN+rVV10, unlike the real metal; the moments lower that metal by about 10 meV per Pd atom), fcc Pt and grey As.", "Our list of phases has no other structure of this formula, so none was compared.", "r²SCAN+rVV10 can give a metal moments that are too large, or that the real one lacks, and can choose the wrong order."], "caution": "Some of these results are doubtful; see the notes after them.", "values": {"formation_energy_eV_per_atom": -0.52, "energy_above_hull_meV_per_atom": 0, "cohesive_energy_eV_per_atom": 3.07, "band_gap_eV": 0.0, "states_at_fermi_level_per_eV_per_atom": 0.29, "unenhanced_sommerfeld_coefficient_mJ_per_K2_per_mol_of_atoms": 0.68, "density_g_per_cm3": 4.69, "volume_Å3_per_atom": 26.88, "magnetic_order": "ferromagnetic", "kind_of_order_is_decided_in_this_method": false, "net_moment_μB_per_formula_unit": 1.04, "formation_energy_with_spin_orbit_eV_per_atom": -0.513, "band_gap_with_spin_orbit_eV": 0.0, "states_at_fermi_level_with_spin_orbit_per_eV_per_atom": 0.3, "dimensions_of_bonding": 3, "is_polar": false, "nearest_neighbours_Å": {"Pt–As": 2.4, "Pd–As": 2.45, "K–As": 3.31}, "neighbours": {"K": "4 As at 3.31 to 3.46 Å, 1 K at 3.37 Å, 1 Pd at 3.45 Å and 1 Pt at 3.47 Å [KAs₄, with angles of 86 to 133°]", "Pd": "2 As at 2.45 Å (180° apart) and 2 Pt at 2.87 Å", "Pt": "2 As at 2.40 Å (180° apart) and 2 Pd at 2.87 Å", "As": "1 Pt at 2.40 Å, 1 Pd at 2.45 Å (Pt–As–Pd 73°) and 8 K at 3.31 to 3.46 Å"}, "lowest_mixture_of_other_formulas": [{"formula": "K2PdAs", "space_group": "P2_1/m", "share_of_atoms": 0.5, "formation_energy_eV_per_atom": -0.479, "structure_is_from": "OQMD"}, {"formula": "K2PtAs", "space_group": "Cmcm", "share_of_atoms": 0.5, "formation_energy_eV_per_atom": -0.546, "structure_is_from": "OQMD"}], "energy_above_that_mixture_meV_per_atom": -7}, "structure": {"cell": {"a": 7.637, "b": 9.806, "c": 5.744, "beta": 90.71}, "sites": [["K", "8j", 0.1524, 0.328, 0.7489], ["Pd", "2a", 0, 0, 0], ["Pt", "2c", 0, 0, 0.5], ["As", "4i", 0.2564, 0, 0.7469]], "relaxed_in": "r²SCAN+rVV10", "before_relaxation": {"source": "a calculated one from the Open Quantum Materials Database", "space_group": "C2/m", "cell": {"a": 7.71, "b": 10.027, "c": 5.873, "beta": 90.49}, "sites": [["K", "8j", 0.1533, 0.3274, 0.7489], ["Pd", "2a", 0, 0, 0], ["Pt", "2c", 0, 0, 0.5], ["As", "4i", 0.2547, 0, 0.7461]]}}, "notes_on_the_results": {"notes": ["The relaxed crystal is itself among the listed phases, one from OQMD.", "The magnetic order is undecided, since the lowest states are too close to rank with confidence.", "Its electrons could fill whole bands, but these overlap the next by at least 1.25 eV."], "on_the_method": {"known_error": "On compounds with a large volume per atom in our tests, it missed measured formation enthalpies by 0.06 eV per atom and volumes by 1.7% on average. Its competing phases and elements may have used any of our builds. Put on one zero, their energies agreed within 0.13 meV per atom in nine of ten, but about one magnetic run in fifty ended in another state."}}, "run_times": {"relaxation_and_ground_state": ["The learned potential PET-MAD, first guess at the structure, which DFT may not use (8 atoms): 11 s on 4 vCPUs (Intel Xeon).", "r²SCAN+rVV10 single point, 2 runs (8 atoms): 7 s (144 k-points, light settings) and 10 s (36 k-points, spin-polarised) on 4 vCPUs (AMD EPYC).", "r²SCAN+rVV10 single point, 16 runs (spin-polarised): from 4 s (8 atoms, 144 k-points, light settings) to 1.9 min (32 atoms, 128 k-points) on 16 vCPUs (AMD EPYC), summing to 5.3 min.", "r²SCAN+rVV10 relaxation (8 atoms, 180 k-points, spin-polarised, 5 steps): 13 s on 16 vCPUs (AMD EPYC).", "r²SCAN+rVV10 single point with band energies (8 atoms, 512 k-points, bands at 303 k-points, spin-polarised): 21 s on 16 vCPUs (AMD EPYC).", "r²SCAN+rVV10 single point with density of states (8 atoms, 90 k-points, 720-point k-mesh for the density of states, spin-polarised): 20 s on 16 vCPUs (AMD EPYC).", "r²SCAN+rVV10+SOC single point with density of states (8 atoms, 90 k-points, 720-point k-mesh for the density of states): 34 s on 16 vCPUs (AMD EPYC).", "Together these used 1.8 vCPU-hours."]}}